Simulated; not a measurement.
{"formula": "CaPd3Sn2", "space_group": "Pnma", "property": "Mössbauer parameters", "of": {"nucleus": "119Sn"}, "method": {"name": "r²SCAN", "program": "dft", "known_error": "In our tests its isomer shifts missed 27 measured ones by 0.12 mm/s on average, and its splittings were typically a quarter off, and too large for tin(II)."}, "notes": ["The parameters are for atoms at rest. Velocities are for the γ ray of 23.87 keV. The splitting has the sign of eQVzz, for the excited level's tabulated quadrupole moment Q of −132 mb (Stone, IAEA, INDC(NDS)-0833, 2021). A site's number counts its element's sites in the structure's order.", "The isomer shift is against CaSnO₃ or SnO₂, from the density at the nucleus by a straight line that is fitted to the measured shifts of 27 sites. How well it ranks similar crystals hasn't been tested.", "Spin–orbit coupling is left out, which can move the gradients at and beside Sn. In our tests it moved some heavy elements' by next to nothing, and Bi's in Bi₂Se₃ by over half."], "caution": "The crystal's structure or ground state is in some doubt; see the notes after the results.", "structure": {"cell": {"a": 9.815, "b": 4.718, "c": 10.135}, "sites": [["Ca", "4c", 0.2354, 0.25, 0.068], ["Pd", "4c", 0.1045, 0.25, 0.3632], ["Pd", "4c", 0.2495, 0.25, 0.7723], ["Pd", "4c", 0.483, 0.25, 0.5979], ["Sn", "4c", 0.0188, 0.25, 0.6265], ["Sn", "4c", 0.3843, 0.25, 0.3528]], "relaxed_in": "r²SCAN", "starting_structure": "a guess, made by putting other elements into another crystal's structure, and relaxing or resizing it with learned potentials"}, "values": {"sites": {"Sn1": {"isomer_shift_mm_per_s": 1.76, "quadrupole_splitting_mm_per_s": 1.13, "Vzz_1e21_V_per_m2": -12.8, "asymmetry": 0.63, "Vzz_axis": "at 63° to its shortest bond (to Pd)"}, "Sn2": {"isomer_shift_mm_per_s": 1.76, "quadrupole_splitting_mm_per_s": -1.24, "Vzz_1e21_V_per_m2": 14.2, "asymmetry": 0.6, "Vzz_axis": "at 60° to its shortest bond (to Pd)"}}, "mean_isomer_shift_mm_per_s": 1.76}, "ground_state": {"method": "r²SCAN", "program": "dft", "energy_above_hull_meV_per_atom": 0, "magnetic_order": "none"}, "notes_on_the_results": {"notes": ["By Löwdin's projections, Sn1's valence shell holds 1.39 s and 2.81 p electrons, of which the p orbital along the axis of Vzz holds 1.07 electrons, and the two across it 0.87 each on average; Sn2's valence shell holds 1.39 s and 2.79 p electrons, of which the p orbital along the axis of Vzz holds 0.85 electrons, and the two across it 0.97 each on average. These counts move charge from anions to cations, so they compare only between sites with like neighbours, and to about 0.03 electron. In our tests an imbalance of under 0.2 electron followed the gradient poorly. In a few test crystals an s electron was worth about +3.6 mm/s of shift, and a p electron −0.4.", "The remaining notes are on the crystal's structure and ground state.", "Learned potentials relaxed some other structures of this formula and put them higher, and DFT didn't calculate them, so one may still be lower."]}, "run_times": {"this_property": ["r²SCAN single point with electric field gradients, 2 runs (24 atoms): 14 s (192 k-points) and 88 s (400 k-points) on 16 vCPUs.", "r²SCAN single point (24 atoms, 192 k-points): 58 s on 16 vCPUs (Intel Xeon).", "Together these used 43 vCPU-minutes."]}}